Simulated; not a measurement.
{"formula": "V2Fe3Ru3", "space_group": "R3m", "property": "magnetic moments under pressure", "method": {"name": "r²SCAN, from cells of slightly less and more volume with the shape and atoms relaxed, at 0 K", "program": "dft", "known_error": "In our tests of r²SCAN on three strongly magnetic metals, the net moment's fall with pressure was within 12% of the measured one in two of them, but three times too small in YFe₂, and in 29 crystals whose d ln m/d ln V was 1 or more, another meta-GGA found no magnetic order in half, and typically differed by a factor of two in the rest."}, "notes": ["The remaining notes are on the crystal's structure and ground state.", "r²SCAN puts the magnetic metals Cr, Fe and Co too low in energy beside many of their compounds, so one that has been made can seem unstable, most of all where that element is among its competing phases.", "r²SCAN can give a metal moments that are too large, or that the real one lacks, and can choose the wrong order."], "caution": "The crystal's structure or ground state is in some doubt; see the notes after the results.", "structure": {"cell": {"a": 4.186, "c": 20.489}, "sites": [["V", "3a", 0, 0, 0], ["V", "3a", 0, 0, 0.4983], ["Fe", "3a", 0, 0, 0.124], ["Fe", "3a", 0, 0, 0.2469], ["Fe", "3a", 0, 0, 0.7507], ["Ru", "3a", 0, 0, 0.3748], ["Ru", "3a", 0, 0, 0.6246], ["Ru", "3a", 0, 0, 0.8736]], "relaxed_in": "r²SCAN", "starting_structure": "a calculated one from the Alexandria database"}, "values": {"log_moment_slope_with_log_volume": 1.41, "hydrostatic_bulk_modulus_GPa": 228}, "ground_state": {"method": "r²SCAN", "program": "dft", "energy_above_hull_meV_per_atom": 15, "magnetic_order": "ferrimagnetic"}, "notes_on_the_results": {"notes": ["With 2% less and more volume (steps of 0.02 in ln V), and the shape and atoms relaxed, in the same magnetic order, the pressure changes by +4.80 and −4.33 GPa, which is a bulk modulus of 228 GPa. Each 1% of volume changes a by 0.33% and c by 0.34%.", "The integral of the spin density's size, which is 1.57 μB per atom, changes by −2.70% when squeezed and by +2.94% when stretched, so d ln m/d ln V is 1.41. The net moment changes by −0.004 and 0.000 μB per formula unit.", "The remaining notes are on the crystal's structure and ground state.", "The ground state leaves out spin–orbit coupling, which is strong on Ru, and can change or remove the moments, and with them the order and any gap."]}, "run_times": {"this_property": ["r²SCAN relaxation in a fixed cell, 5 runs (8 atoms, 864 k-points, spin-polarised): from 25 s (1 step) to 73 s (3 steps) on 16 vCPUs (Intel Xeon), summing to 4.0 min."]}}